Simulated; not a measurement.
{"formula": "LaMgPtAl", "space_group": "Amm2", "property": "relaxed structure and formation energy", "method": {"name": "r²SCAN", "program": "dft", "known_error": "On alloys and other crystals with few anions or none in our tests, it missed measured formation enthalpies by 0.05 eV per atom and volumes by 1.5% on average. Its competing phases and elements may have used any of our builds. Put on one zero, their energies agreed within 0.13 meV per atom in nine of ten, but about one magnetic run in fifty ended in another state."}, "notes": ["A learned potential took the relaxation's first steps, and DFT finished it. No distortion of lower symmetry was looked for, except any that an order of spins or orbitals brings, so the crystal may be unstable against one.", "The values with spin–orbit coupling rest on a further run, with no atom moved. All the others leave it out.", "The hull is built from a list of measured and predicted phases of these elements, in the same method. Most of those were relaxed by a learned potential and then loosely by DFT, which in a few left the potential's cell as it was.", "In our tests the cohesive energies of 22 transition metals missed by 0.4 eV per atom on average, and a compound carries its elements' errors in proportion.", "The states at the Fermi level are averaged over about 0.1 eV.", "A label such as La1 counts that element's sites, in the structure's order.", "The formation energy is relative to double hcp La, hcp Mg, fcc Pt and fcc Al.", "Our list of phases has no other structure of this formula, so none was compared."], "structure": {"cell": {"a": 7.622, "b": 4.395, "c": 10.487}, "sites": [["La", "2a", 0, 0, 0], ["La", "2b", 0.5, 0, 0.1237], ["Mg", "4c", 0.1968, 0, 0.7202], ["Pt", "2a", 0, 0, 0.2902], ["Pt", "2b", 0.5, 0, 0.8538], ["Al", "4c", 0.3099, 0, 0.4032]], "relaxed_in": "r²SCAN", "before_relaxation": {"source": "a calculated one from the Open Quantum Materials Database", "space_group": "Amm2", "cell": {"a": 7.686, "b": 4.39, "c": 10.435}, "sites": [["La", "2a", 0, 0, 0], ["La", "2b", 0.5, 0, 0.1249], ["Mg", "4c", 0.1966, 0, 0.7177], ["Pt", "2a", 0, 0, 0.2921], ["Pt", "2b", 0.5, 0, 0.8522], ["Al", "4c", 0.309, 0, 0.406]]}}, "values": {"formation_energy_eV_per_atom": -0.868, "energy_above_hull_meV_per_atom": 18, "cohesive_energy_eV_per_atom": 4.6, "band_gap_eV": 0.0, "states_at_fermi_level_per_eV_per_atom": 0.52, "unenhanced_sommerfeld_coefficient_mJ_per_K2_per_mol_of_atoms": 1.24, "density_g_per_cm3": 7.28, "volume_Å3_per_atom": 21.96, "magnetic_order": "none", "formation_energy_with_spin_orbit_eV_per_atom": -0.861, "band_gap_with_spin_orbit_eV": 0.0, "states_at_fermi_level_with_spin_orbit_per_eV_per_atom": 0.53, "dimensions_of_bonding": 3, "is_polar": true, "nearest_neighbours_Å": {"Pt–Al": 2.64, "Mg–Pt": 2.7, "La–Pt": 2.83}, "neighbours": {"La1": "3 Pt (1 at 3.04 and 2 at 3.11 Å), 6 Mg (2 at 3.30 and 4 at 3.52 Å), 4 Al at 3.38 Å and 2 La at 4.03 Å", "La2": "3 Pt (1 at 2.83 and 2 at 3.26 Å), 6 Al (2 at 3.27 and 4 at 3.50 Å), 4 Mg at 3.35 Å and 2 La at 4.03 Å", "Mg": "3 Pt (1 at 2.70 and 2 at 2.76 Å), 1 Mg at 3.00 Å, 3 Al (2 at 3.04 and 1 at 3.43 Å) and 5 La (1 at 3.30, 2 at 3.35 and 2 at 3.52 Å)", "Pt1": "2 Al at 2.64 Å, 4 Mg at 2.76 Å and 3 La (1 at 3.04 and 2 at 3.11 Å)", "Pt2": "4 Al at 2.68 Å, 2 Mg at 2.70 Å and 3 La (1 at 2.83 and 2 at 3.26 Å)", "Al": "3 Pt (1 at 2.64 and 2 at 2.68 Å), 1 Al at 2.90 Å, 3 Mg (2 at 3.04 and 1 at 3.43 Å) and 5 La (1 at 3.27, 2 at 3.38 and 2 at 3.50 Å)"}, "lowest_mixture_of_other_formulas": [{"formula": "LaPtAl2", "space_group": "Cmcm", "share_of_atoms": 0.5, "formation_energy_eV_per_atom": -1.019, "structure_is_by_analogy": true}, {"formula": "LaMg2Pt", "space_group": "Cmcm", "share_of_atoms": 0.5, "formation_energy_eV_per_atom": -0.753, "structure_is_by_analogy": true}], "energy_above_that_mixture_meV_per_atom": 18}, "notes_on_the_results": {"notes": ["No lower state came from starting with parallel or opposed spins."]}, "run_times": {"relaxation_and_ground_state": ["The learned potential PET-MAD, first guess at the structure, which DFT may not use (8 atoms): 11 s on 4 vCPUs (AMD EPYC).", "r²SCAN single point, 8 runs (8 atoms): from 11 s (240 k-points, light settings) to 28 s (240 k-points, spin-polarised, light settings) on 4 vCPUs (AMD EPYC), summing to 3.0 min.", "r²SCAN single point, 4 runs (16 atoms, spin-polarised, light settings): from 18 s (120 k-points) to 30 s (128 k-points) on 16 vCPUs (AMD EPYC), summing to 94 s.", "r²SCAN relaxation, 2 runs (8 atoms, 5 steps): 11 s (240 k-points) and 18 s (540 k-points) on 16 vCPUs (AMD EPYC).", "r²SCAN single point with band energies (8 atoms, 240 k-points, bands at 244 k-points): 12 s on 16 vCPUs (AMD EPYC).", "r²SCAN single point with density of states (8 atoms, 108 k-points, 864-point k-mesh for the density of states): 19 s on 4 vCPUs (AMD EPYC).", "r²SCAN+SOC single point with density of states (8 atoms, 108 k-points, 864-point k-mesh for the density of states): 37 s on 16 vCPUs (AMD EPYC).", "Together these used 60 vCPU-minutes."]}}